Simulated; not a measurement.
{"conductor": "TaC (rock salt)", "boundary": "Σ75 (7-51)[11-2] symmetric tilt boundary", "disorientation_deg": 23.1, "series": ["The resistance of grain boundaries in TaC (rock salt): symmetric tilt about [11-2]", "The resistance of the Σ75 (7-51)[11-2] symmetric tilt boundary in cubic conductors"], "method": "Landauer transmission at zero bias between two semi-infinite perfect crystals, from plane-wave PAW DFT in our DFT code, in r²SCAN, PBEsol and LAK (the meta-GGA of Lebeda, Aschebrock and Kümmel), all on one structure. The junction's potential comes from a slab of 372 atoms, with about 15 Å or more of each crystal, k-points that span 57 Å or more, Fermi–Dirac occupations at 300 K and no search for lower electronic states. Each crystal's potential comes from a bulk run of its own. The plane waves fade out smoothly around 390 eV in r²SCAN, 390 eV in PBEsol and 570 eV in LAK. The conductance per area, G, is averaged over the electrons' energies at 300 K, with the atoms at rest, and is summed over 231 inequivalent k-points in r²SCAN, which the program refined. With G₁ and G₂ the perfect crystals' ballistic conductances, the specific resistance is 1/G − (1/G₁ + 1/G₂)/2, a formula that takes the arriving electrons' directions to be randomised. 1 fΩ m² is 10⁻¹⁵ Ω m². In r²SCAN, PBEsol and LAK we left out the program's second self-consistent run, at 300 K and on refined k-points.", "structure_found_by": "The clean boundary is flat, ordered and at 0 K. 1,748 trials on interatomic potentials, ranked by the learned potential PET-MAD, proposed its forms, at the crystal's own composition. r²SCAN relaxed the best in a periodic bicrystal, whose boundaries are about 12 Å apart, and this is the lowest that ended soundly, or the simplest that ties with it. It was then set between two perfect crystals at r²SCAN's lattice, which were held at the offset of that bicrystal's grains, and r²SCAN relaxed the 19 Å between them again, in a slab with about 7 Å or more of each.", "tests": "On 15 ordered grain boundaries in 11 conductors, 25 Å of each crystal in the slab changed the resistance by at most 0.5%. Relaxing a region about 10 Å thicker around each of those boundaries changed its resistance by at most 2%. As a second code, SIESTA with TBtrans repeated 200 of our smaller ordered boundaries in PBEsol, on the same structures and by the same formula. Of those, 95 had a guest, and 183 were drawn at random. It gave no result on 2 more. Our DFT code's whole resistance differed from SIESTA's by a median 1.3%, and by at most 20%.", "lab_check": "We found no usable measurement of the resistance of a boundary or fault in such a compound. On elemental metals' clean boundaries this method missed its lab check, as in earlier studies, since real polycrystals resisted up to several times as much.", "doubts": ["Some of these results are doubtful; see the notes after them."], "results": {"r²SCAN": {"specific_resistance_fOhm_m2": 1.45, "conductance_per_fOhm_m2": 0.4215, "perfect_crystal's_ballistic_conductance_per_fOhm_m2": 1.08, "percent_of_channels_reflected": 61.0, "program's_estimate_of_the_k_sum's_error_in_the_conductance_percent": 0.7}, "PBEsol": {"specific_resistance_fOhm_m2": 1.42, "conductance_per_fOhm_m2": 0.4253, "perfect_crystal's_ballistic_conductance_per_fOhm_m2": 1.08, "percent_of_channels_reflected": 60.5, "program's_estimate_of_the_k_sum's_error_in_the_conductance_percent": 0.7}, "LAK": {"specific_resistance_fOhm_m2": 1.44, "conductance_per_fOhm_m2": 0.4236, "perfect_crystal's_ballistic_conductance_per_fOhm_m2": 1.09, "percent_of_channels_reflected": 61.0, "program's_estimate_of_the_k_sum's_error_in_the_conductance_percent": 0.6}, "PBEsol+SOC": {"no_result": "It ran out of memory."}}, "range_across_methods_as_percent_of_their_mean": 1.8, "resistivity_that_one_such_boundary_across_a_line_every_10_nm_would_add_uOhm_cm": {"r²SCAN": 14.5, "PBEsol": 14.2, "LAK": 14.4}, "copper_calculated_likewise": {"boundary": "Σ5 (210)[001] symmetric tilt boundary", "specific_resistance_fOhm_m2": {"r²SCAN": 0.142, "PBEsol": 0.14, "LAK": 0.146}, "this_boundary's_over_that": {"r²SCAN": 10, "PBEsol": 10, "LAK": 9.9}}, "the_boundary": {"about": "In r²SCAN, for the clean boundary in the periodic bicrystal. A bond joins unlike atoms within 2.79 Å. An atom is disturbed if its neighbours lie, as a root mean square, over a tenth of the shortest bond from their places in either grain. The grains are distorted even in their middles, so the bicrystal's two boundaries interact. ", "lattice_constants_A": [4.462, 4.462, 4.462], "energy_J_m2": 2.342, "excess_volume_A3_per_A2": 0.49, "repeat's_area_A2": 86.2, "the_boundary's_plane_is": "no mirror or glide plane", "disturbed_atoms_per_nm2": 48.7, "net_bonds_missing_per_nm2": 15.1, "shortest_distances_A": {"bicrystal": {"C–C": 1.4, "C–Ta": 2.06, "Ta–Ta": 2.75}, "bulk": {"C–C": 3.16, "C–Ta": 2.23, "Ta–Ta": 3.16}}}, "its_electrons": {"method": "r²SCAN", "percent_reflected_at_0.15_eV_below_the_Fermi_level_at_it_and_0.15_eV_above": [62, 61, 60], "least_and_most_Bader_charge_e": {"between_the_crystals": {"C": [-2.07, -1.09], "Ta": [1.5, 2.06]}, "in_the_lower_crystal": {"Ta": 2.01, "C": -2.01}}}, "structure": {"repeat_in_the_plane_A": [[10.9293, 0.0, 0.0], [2.7323, 7.8875, 0.0]], "lower_crystal": {"fills_the_heights_below_A": 2.811, "vectors_A": [[-5.4647, 0.0, 0.0], [-2.7323, -7.8875, 0.0], [1.8216, 2.524, 0.5152]], "atoms_A": [["Ta", 9.157, 1.468, 5.258], ["C", 9.157, 5.254, 6.031]]}, "atoms_between_A": [["C", 3.69, 5.879, 2.93], ["C", 9.152, 5.878, 2.929], ["Ta", 7.332, 7.133, 3.212], ["Ta", 12.801, 7.143, 3.204], ["C", 2.784, 0.522, 3.452], ["C", 8.241, 0.515, 3.448], ["Ta", 6.415, 1.776, 3.72], ["Ta", 0.963, 1.787, 3.723], ["C", 4.604, 3.045, 3.97], ["C", 10.066, 3.04, 3.962], ["Ta", 8.242, 4.297, 4.221], ["Ta", 2.778, 4.305, 4.215], ["C", 6.424, 5.57, 4.491], ["C", 11.885, 5.565, 4.479], ["Ta", 10.052, 6.81, 4.74], ["Ta", 4.593, 6.829, 4.714], ["C", 5.52, 0.218, 5.013], ["C", 10.983, 0.213, 4.999], ["Ta", 9.147, 1.45, 5.228], ["Ta", 3.688, 1.464, 5.238], ["C", 7.336, 2.731, 5.513], ["C", 1.877, 2.74, 5.516], ["Ta", 10.969, 3.977, 5.785], ["Ta", 5.515, 4.006, 5.78], ["C", 3.689, 5.249, 6.029], ["C", 9.15, 5.243, 6.036], ["Ta", 12.807, 6.512, 6.263], ["Ta", 7.348, 6.54, 6.282], ["C", 5.52, 7.777, 6.559], ["C", 10.955, 7.75, 6.524], ["Ta", 0.968, 1.171, 6.783], ["Ta", 6.444, 1.194, 6.82], ["C", 10.07, 2.425, 7.065], ["C", 4.609, 2.431, 7.079], ["Ta", 8.244, 3.684, 7.304], ["Ta", 2.759, 3.658, 7.33], ["C", 11.875, 4.928, 7.57], ["C", 6.417, 4.916, 7.577], ["Ta", 4.62, 6.169, 7.847], ["Ta", 10.068, 6.176, 7.86], ["C", 2.771, 7.442, 8.031], ["C", 8.246, 7.442, 8.1], ["Ta", 9.121, 0.862, 8.248], ["Ta", 3.706, 0.883, 8.357], ["C", 1.883, 2.136, 8.64], ["C", 7.334, 2.107, 8.638], ["Ta", 5.507, 3.309, 8.96], ["Ta", 10.98, 3.375, 8.998], ["C", 3.675, 4.582, 9.175], ["C", 9.159, 4.6, 9.196], ["Ta", 12.791, 5.887, 9.345], ["Ta", 7.309, 5.729, 9.395], ["C", 5.517, 7.127, 9.561], ["C", 10.938, 7.098, 9.592], ["Ta", 0.876, 0.539, 9.709], ["Ta", 6.377, 0.452, 9.854], ["C", 10.076, 1.817, 10.083], ["C", 4.639, 1.852, 10.296], ["Ta", 8.245, 2.95, 10.4], ["Ta", 2.794, 3.158, 10.473], ["C", 6.419, 4.285, 10.838], ["C", 11.895, 4.296, 10.854], ["Ta", 4.611, 5.651, 10.94], ["C", 2.757, 6.841, 11.038], ["Ta", 10.05, 5.577, 11.099], ["C", 8.224, 6.831, 11.114], ["Ta", 9.186, 0.228, 11.136], ["Ta", 3.778, 0.129, 11.158], ["Ta", 5.486, 2.863, 12.079], ["C", 7.688, 1.622, 12.075], ["C", 3.735, 4.102, 12.481], ["Ta", 1.926, 5.447, 12.521], ["Ta", 0.962, 0.123, 12.565], ["C", 11.014, 6.741, 12.568], ["C", 5.453, 6.799, 12.589], ["Ta", 7.343, 5.583, 12.711], ["C", 9.137, 4.243, 12.744], ["Ta", 10.889, 3.004, 13.29], ["C", 7.127, 1.695, 13.356], ["C", 1.788, 1.751, 13.533], ["Ta", 8.982, 0.431, 13.872], ["Ta", 3.55, 0.424, 13.987], ["C", 2.698, 7.014, 14.06], ["C", 8.131, 7.054, 14.051], ["Ta", 4.586, 5.668, 14.211], ["Ta", 9.98, 5.88, 14.186], ["C", 11.82, 4.504, 14.412], ["C", 6.343, 4.488, 14.412], ["Ta", 8.159, 3.38, 14.707], ["Ta", 2.684, 3.171, 14.777], ["C", 9.973, 2.055, 14.966], ["C", 4.501, 2.011, 15.041], ["Ta", 6.28, 0.766, 15.17], ["Ta", 0.823, 0.752, 15.386], ["C", 10.876, 7.361, 15.563], ["C", 5.392, 7.317, 15.583], ["Ta", 12.721, 6.041, 15.728], ["Ta", 7.253, 6.085, 15.864], ["C", 3.61, 4.827, 16.039], ["C", 9.063, 4.849, 16.03], ["Ta", 5.42, 3.553, 16.238], ["Ta", 10.848, 3.592, 16.281], ["C", 7.246, 2.336, 16.52], ["C", 1.781, 2.344, 16.571], ["Ta", 9.069, 1.095, 16.799], ["Ta", 3.6, 1.053, 16.932], ["C", 8.155, 7.688, 17.081], ["C", 2.662, 7.651, 17.106], ["Ta", 9.961, 6.415, 17.296], ["Ta", 4.511, 6.416, 17.343], ["C", 11.788, 5.157, 17.595], ["C", 6.318, 5.142, 17.603], ["Ta", 8.142, 3.892, 17.861], ["Ta", 2.685, 3.896, 17.857], ["C", 9.974, 2.643, 18.102], ["C", 4.515, 2.636, 18.106], ["Ta", 0.871, 1.392, 18.367], ["Ta", 6.33, 1.366, 18.366], ["C", 2.671, 0.091, 18.65], ["C", 8.148, 0.113, 18.606], ["Ta", 12.695, 6.75, 18.89], ["Ta", 7.237, 6.726, 18.911], ["C", 3.591, 5.469, 19.142], ["C", 9.067, 5.481, 19.133], ["Ta", 10.872, 4.209, 19.415], ["Ta", 5.42, 4.187, 19.372], ["C", 1.774, 2.953, 19.661], ["C", 7.237, 2.945, 19.657], ["Ta", 9.056, 1.696, 19.925], ["Ta", 3.586, 1.676, 19.926], ["C", 10.88, 0.431, 20.17], ["C", 5.421, 0.427, 20.172], ["Ta", 9.969, 7.046, 20.434], ["Ta", 4.502, 7.045, 20.421], ["C", 11.789, 5.787, 20.688], ["C", 6.322, 5.778, 20.692], ["Ta", 8.153, 4.522, 20.931], ["Ta", 2.683, 4.526, 20.937], ["C", 9.97, 3.261, 21.212], ["C", 4.504, 3.262, 21.207]], "upper_crystal": {"fills_the_heights_above_A": 21.331, "vectors_A": [[5.4647, 0.0, 0.0], [2.7323, 7.8875, 0.0], [-1.8216, -2.524, 0.5152]], "atoms_A": [["Ta", 4.505, 6.419, 17.338], ["C", 4.505, 2.633, 18.11]]}}, "notes_on_the_results": {"doubts": ["Few or none of the search's random starts led straight to this form, so a lower one may well exist.", "In the transmission's longer slab r²SCAN leaves a force of 0.31 eV/Å on a relaxed atom."]}, "run_times": ["r²SCAN relaxation between two leads, in our DFT code (248 atoms): 1,181 s on 32 vCPUs (AMD EPYC 9755).", "r²SCAN transmission in our DFT code (372 atoms): 646 s on one H100.", "PBEsol transmission in our DFT code (372 atoms): 585 s on one H100.", "LAK transmission in our DFT code (372 atoms): 1,126 s on one H100.", "transmission in our DFT code, with no result as it ran out of memory, 3 runs: 42 to 53 s each on one H100.", "PBEsol+SOC transmission in our DFT code, in which at least one calculation stopped for want of memory, 3 runs: 3 to 24 s each on 32 vCPUs (AMD EPYC, Intel Xeon)."]}